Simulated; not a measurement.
{"formula": "Zr3Co5B2", "space_group": "P4/mbm", "property": "electric field gradients and quadrupole couplings", "method": {"name": "r²SCAN", "program": "dft", "known_error": "In our tests on 74 crystals, none a known magnet or with a U, 83 quadrupole couplings lay typically 10% from the measured ones, but small ones can be far off, and in four salts with nearly degenerate d orbitals Fe's Mössbauer splittings were mostly 1.6 to 3 times too large."}, "notes": ["The gradients are for atoms at rest. Vzz is the tensor's principal value of largest size. A coupling is the size of eQVzz/h, for the isotope's tabulated quadrupole moment Q (Stone, IAEA, INDC(NDS)-0833, 2021). A site's number counts its element's sites in the structure's order.", "The gradients are those of the magnetic state, whose order, uneven filling of the orbitals or slight distortion can give a site a gradient or an asymmetry that the structure's symmetry forbids. Where it makes a site's atoms differ, the largest is given. An NQR line leaves out the hyperfine field of that order, which would split it.", "The remaining notes are on the crystal's structure and ground state.", "r²SCAN puts the magnetic metals Cr, Fe and Co too low in energy beside many of their compounds, so one that has been made can seem unstable, most of all where that element is among its competing phases.", "r²SCAN can give a metal moments that are too large, or that the real one lacks, and can choose the wrong order."], "caution": "Some of these results are doubtful; see the notes after them.", "structure": {"cell": {"a": 9.022, "c": 3.068}, "sites": [["Zr", "2a", 0, 0, 0], ["Zr", "4g", 0.1747, 0.6747, 0], ["Co", "2c", 0, 0.5, 0.5], ["Co", "8j", 0.0686, 0.2312, 0.5], ["B", "4g", 0.3827, 0.8827, 0]], "relaxed_in": "r²SCAN", "starting_structure": "a guess, made by putting other elements into another crystal's structure, and relaxing or resizing it with learned potentials"}, "values": {"sites": {"Zr1": {"Vzz_1e21_V_per_m2": 1.44, "asymmetry": 0.0, "isotope": "91Zr", "quadrupole_coupling_size_MHz": 6.12, "highest_NQR_line_MHz": 1.84}, "Zr2": {"Vzz_1e21_V_per_m2": 4.36, "asymmetry": 0.63, "isotope": "91Zr", "quadrupole_coupling_size_MHz": 18.5, "highest_NQR_line_MHz": 5.21}, "Co1": {"Vzz_1e21_V_per_m2": -3.89, "asymmetry": 0.99, "isotope": "59Co", "quadrupole_coupling_size_MHz": 39.5, "highest_NQR_line_MHz": 7.58}, "Co2": {"Vzz_1e21_V_per_m2": 2.93, "asymmetry": 0.16, "isotope": "59Co", "quadrupole_coupling_size_MHz": 29.8, "highest_NQR_line_MHz": 6.36}, "B": {"Vzz_1e21_V_per_m2": -0.18, "asymmetry": 0.92, "Vzz_axis": "along c", "isotope": "11B", "quadrupole_coupling_size_MHz": 0.174, "highest_NQR_line_MHz": 0.099}}}, "ground_state": {"method": "r²SCAN", "program": "dft", "energy_above_hull_meV_per_atom": 64, "magnetic_order": "ferromagnetic", "kind_of_order_is_decided_in_this_method": false}, "notes_on_the_results": {"notes": ["By Löwdin's projections, B's p orbital along the axis of Vzz holds 0.94 electrons, and the two across it 0.96 each on average. These counts move charge from anions to cations, so they compare only between sites with like neighbours, and to about 0.03 electron. In our tests an imbalance of under 0.2 electron followed the gradient poorly.", "At Zr1, Zr2, Co1 and Co2, a coarser mesh of k-points may change the gradient by up to a quarter, or by 0.04 × 10²¹ V/m² where it is small.", "Where the asymmetry is near 1, Vzz's sign and axis say little.", "The remaining notes are on the crystal's structure and ground state.", "The magnetic order is undecided, since the lowest states are too close to rank with confidence."]}, "run_times": {"this_property": ["r²SCAN single point with electric field gradients, 2 runs (20 atoms, spin-polarised): 73 s (352 k-points) and 1.8 min (700 k-points) on 16 vCPUs (AMD EPYC).", "r²SCAN single point (20 atoms, 360 k-points, spin-polarised): 1.7 min on 16 vCPUs (AMD EPYC).", "Together these used 75 vCPU-minutes."]}}